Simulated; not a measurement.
{"formula": "Mg2Rh4AlGe", "space_group": "P4/mmm", "property": "relaxed structure and formation energy", "method": {"name": "r²SCAN", "program": "dft", "known_error": "On alloys and other crystals with few anions or none in our tests, it missed measured formation enthalpies by 0.05 eV per atom and volumes by 1.5% on average. Its competing phases and elements may have used any of our builds. Put on one zero, their energies agreed within 0.13 meV per atom in nine of ten, but about one magnetic run in fifty ended in another state."}, "notes": ["A learned potential took the relaxation's first steps, and DFT finished it. No distortion of lower symmetry was looked for, except any that an order of spins or orbitals brings, so the crystal may be unstable against one.", "The hull is built from a list of measured and predicted phases of these elements, in the same method. Most of those were relaxed by a learned potential and then loosely by DFT, which in a few left the potential's cell as it was.", "In our tests the cohesive energies of 22 transition metals missed by 0.4 eV per atom on average, and a compound carries its elements' errors in proportion.", "The states at the Fermi level are averaged over about 0.1 eV.", "A label such as Mg1 counts that element's sites, in the structure's order.", "The formation energy is relative to hcp Mg, fcc Rh, fcc Al and diamond Ge.", "Our list of phases has no other structure of this formula, so none was compared."], "values": {"formation_energy_eV_per_atom": -0.801, "energy_above_hull_meV_per_atom": 0, "cohesive_energy_eV_per_atom": 4.88, "band_gap_eV": 0.0, "states_at_fermi_level_per_eV_per_atom": 0.19, "unenhanced_sommerfeld_coefficient_mJ_per_K2_per_mol_of_atoms": 0.44, "density_g_per_cm3": 8.43, "volume_Å3_per_atom": 13.78, "magnetic_order": "none", "dimensions_of_bonding": 3, "is_polar": false, "nearest_neighbours_Å": {"Mg–Rh": 2.61, "Rh–Ge": 2.61, "Rh–Al": 2.62}, "neighbours": {"Mg1": "8 Rh at 2.61 Å, 4 Ge at 3.02 Å and 2 Al at 3.02 Å", "Mg2": "8 Rh at 2.62 Å, 4 Al at 3.02 Å and 2 Ge at 3.02 Å", "Rh": "4 Mg (2 at 2.61 and 2 at 2.62 Å), 2 Ge at 2.61 Å, 2 Al at 2.62 Å and 6 Rh (1 at 3.00, 4 at 3.02 and 1 at 3.05 Å)", "Al": "8 Rh at 2.62 Å and 6 Mg at 3.02 Å", "Ge": "8 Rh at 2.61 Å and 6 Mg at 3.02 Å"}, "lowest_mixture_of_other_formulas": [{"formula": "Mg2Rh3Ge", "space_group": "P-3m1", "share_of_atoms": 0.6, "formation_energy_eV_per_atom": -0.659, "structure_is_from": "OQMD"}, {"formula": "MgRh6Al5", "space_group": "Immm", "share_of_atoms": 0.3, "formation_energy_eV_per_atom": -1.107, "structure_is_from": "Alexandria"}, {"formula": "MgRh2Ge", "space_group": "Fm-3m", "share_of_atoms": 0.1, "formation_energy_eV_per_atom": -0.639, "structure_is_from": "the Materials Project"}], "energy_above_that_mixture_meV_per_atom": -9}, "structure": {"cell": {"a": 4.271, "c": 6.044}, "sites": [["Mg", "1a", 0, 0, 0], ["Mg", "1d", 0.5, 0.5, 0.5], ["Rh", "4i", 0, 0.5, 0.2478], ["Al", "1b", 0, 0, 0.5], ["Ge", "1c", 0.5, 0.5, 0]], "relaxed_in": "r²SCAN", "before_relaxation": {"source": "a guess, made by putting other elements into another crystal's structure, and relaxing or resizing it with learned potentials", "space_group": "P4/mmm", "cell": {"a": 4.274, "c": 6.045}, "sites": [["Mg", "1a", 0, 0, 0], ["Mg", "1d", 0.5, 0.5, 0.5], ["Rh", "4i", 0, 0.5, 0.2484], ["Al", "1b", 0, 0, 0.5], ["Ge", "1c", 0.5, 0.5, 0]]}}, "notes_on_the_results": {"notes": ["The relaxed crystal is itself among the listed phases, one built by analogy with a form of Mg₂Rh₄GaGe.", "No lower state came from starting with parallel spins."]}, "run_times": {"relaxation_and_ground_state": ["The learned potential PET-MAD, first guess at the structure, which DFT may not use (8 atoms): 12 s on 4 vCPUs (AMD EPYC).", "r²SCAN single point, 5 runs (8 atoms): from 9 s (256 k-points, light settings) to 14 s (768 k-points) on 4 vCPUs (AMD EPYC), summing to 57 s.", "r²SCAN relaxation (8 atoms, 360 k-points, 4 steps): 13 s on 4 vCPUs (AMD EPYC).", "r²SCAN single point with band energies (8 atoms, 392 k-points, bands at 193 k-points): 13 s on 4 vCPUs (AMD EPYC).", "Together these used 6.3 vCPU-minutes."]}}